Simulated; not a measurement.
{"film": "amorphous In–Ga–Zn oxide (In:Ga:Zn = 2:1:1)", "defect": "one H in an oxygen vacancy", "method": "Plane-wave PAW DFT in VASP 6.6.1, with the potentials In_d, Ga_d_GW, Zn, O and H, at 450 eV, in a periodic amorphous cell of about 72 metal atoms, made self-consistent at the one k-point (¼, ¼, ¼). Each run begins with a rough one in PBEsol, which in a charged cell gives a BRMIX warning, as it starts from neutral atoms. Every run is a single point at a structure that r²SCAN relaxed in our DFT code, in a cell that a learned potential had quenched. A defect's structure is a minimum from a search about one site. It needn't be the lowest there, nor its charge the stable one. The cell has one defect for about 100 O, and a uniform background cancels any charge. Its O are matched to the perfect film's by the least movement, which also names any vacant site, and a distance from the defect is from the nearest of that site and its H. r²SCAN and LAK are meta-GGAs, and HSE06 is a screened hybrid. A shift is a core electron's binding energy, as XPS sees it, less its element's mean in the perfect cell. An initial-state shift has no hole, and is that of the depth of r²SCAN's 1s level, for the metals too. A shift with the hole comes from the cost in total energy of taking an electron from one atom's O 1s, In 3d, Ga 2p or Zn 2p shell and out of the cell, while the valence electrons relax, without spin, and the atoms and the other core electrons are held. That cost less the 1s level's depth is set against its mean over eight O, or two atoms of that metal, drawn at random from the perfect cell, and the difference is added to the initial-state shift. A defect's cell is aligned with the perfect one on the levels of the half of the atoms that lie furthest from the defect. The atoms described are any hydroxyl's O, the nearest metal to any H on metal and, where electrons are trapped, the nearby metal or pair of metals whose spheres gain most s electrons in r²SCAN. Beside an H, those must also match the metals that hold the electrons in our DFT code. If that leaves no O or no metal, the most changed one is added, which is that within 4 Å whose 1s level the defect moves most, up or down. In, Ga and Zn count as bonded to O within 2.65, 2.35 and 2.5 Å, and to H within 2.45, 2.2 and 2.25, and H to O within 1.3.", "film's_making": "The film is modelled by 8 cubic, periodic and stoichiometric cells of 171 atoms, with no surface and no hydrogen of their own. A learned potential cooled each from a melt, at 10 K/ps from 1,900 to 700 K, at no pressure. r²SCAN relaxed the cells to zero pressure, though a cube keeps a shear stress of about 1 GPa, and aged them: it put a vacancy (neutral, and +2) or a proton at each O, or a hydride beside each metal atom, relaxed, undid that and relaxed again, and kept any form that was over 0.04 eV lower with no O–O or metal–metal bond. A wider search can still find lower ones. A sputtered or ALD film isn't made so, and its structure may differ.", "known_errors": "An initial-state shift can have the wrong sign beside a defect: in our first 450 or so defects, r²SCAN's hole added 0.4 to 1.0 eV at a hydroxyl, and took 0.3 to 1.0 eV from a metal with trapped electrons, 0.2 ± 0.1 from a hydride's metal and 0.1 ± 0.2 from an O beside a vacancy. Beside a charged defect that was alone, with no free carriers, the shifts would be roughly 0.2 eV higher for each positive charge and lower for each negative one, which can be 100% of them, and that isn't added. The few drawn atoms leave the zero of the shifts with a hole unsure by about 0.04 eV, or 8% of a shift of 0.5 eV. In five defects' cells, a cutoff of 600 eV or four k-points moved r²SCAN's shifts by at most 0.01 eV, or 2% of their mean size. Between gases, such shifts were within about 5% of those of PySCF with all electrons, though each metal had only two or three gases. No larger cell was tried, and no second code has repeated a film.", "lab_check": "Against hydroxyls' measured O 1s shifts in eight crystalline hydroxides and oxyhydroxides, r²SCAN's were 14% (0.16 eV) off on average, mostly too small, which passes our bar of 25%. LAK's and HSE06's were 12% off. In amorphous InGaZnO₄, ZnGa₂O₄ and ZnAl₂O₄, seven separations of O 1s from a metal's line, less the same in that metal's own oxide, were 92% (0.23 eV) off in r²SCAN, which misses that bar, though the sources themselves scatter by 0.1 to 0.3 eV. The shifts of metal–metal bonds in GaSe and InSe had the right sign and were 33% too small, but are too few for a test. No shift at a vacancy or a hydride was checked.", "series": "XPS shifts: single H atoms in oxygen vacancies in amorphous In–Ga–Zn oxide (In:Ga:Zn = 2:1:1)", "cell": {"name": "cell 8, site 152", "atoms_with_no_defect": "In36 Ga18 Zn18 O99", "side_Å": 12.94, "film's_density_g/cm³": 6.1}, "charge": "+1", "hydrogen_is": "H on metal", "metals_about_the_vacant_site_in_the_perfect_film": "In3Zn", "atoms_within_4_Å_of_the_defect_or_described_below,_by_their_numbers_in_this_cell,_xyz_in_Å": "the vacant site: 0.13 0.19 0.14; H 170: 0.00 0.00 0.00; In 20: 1.54 -1.14 -0.10; Zn 61: -1.47 1.06 -0.63; In 33: 0.36 1.22 2.13; O 154: -0.41 2.37 0.47; In 19: 1.41 2.06 -0.69; O 108: 2.17 -0.16 1.76; O 133: 2.70 0.45 -0.97; O 167: -1.85 -0.27 -2.13; O 113: 0.36 -2.45 -1.39; O 159: -0.08 1.91 -2.14; O 139: -1.82 -2.19 0.26; Ga 41: -1.46 -2.01 -1.62; O 157: -1.72 0.55 2.56; O 153: 2.19 2.32 1.37; O 132: 1.17 -2.74 1.28; Zn 60: -0.31 0.47 -3.32; Ga 44: -0.65 -2.97 1.47; O 165: -3.20 1.73 -0.10; O 73: 0.65 0.21 3.95; Ga 52: 3.67 1.09 1.53; In 22: 1.80 -1.76 3.11", "atoms": [{"line": "O 1s of atom 154", "is": "the most changed O within 4 Å", "neighbours_(and_how_many_O_each_metal_has)": "Zn at 2.01 Å (4 O), In at 2.15 Å (6 O), In at 2.16 Å (6 O), In at 2.18 Å (5 O)", "from_the_defect_Å": 2.27, "in_the_perfect_film": "In at 2.04 Å (6 O), Zn at 2.09 Å (5 O), In at 2.23 Å (6 O), In at 2.26 Å (7 O)", "moved_from_there_Å": 0.28, "initial-state_shift_in_r²SCAN_eV": -0.05, "of_which_the_change_from_the_perfect_film_eV": 0.86, "shift_with_the_hole_eV": {"r²SCAN": -0.28, "LAK": -0.31, "HSE06": -0.29}}, {"line": "In 3d of atom 20", "is": "the nearest metal to an H on metal", "neighbours": "O at 2.14, 2.16, 2.16, 2.18 and 2.20 Å; H at 1.92 Å; nearest metal Zn at 2.86 Å", "from_the_defect_Å": 1.92, "in_the_perfect_film": "O at 2.07, 2.15, 2.15, 2.17, 2.20 and 2.23 Å; nearest metal Zn at 2.86 Å", "moved_from_there_Å": 0.15, "initial-state_shift_in_r²SCAN_eV": -0.11, "of_which_the_change_from_the_perfect_film_eV": 0.52, "shift_with_the_hole_eV": {"r²SCAN": -0.27, "LAK": -0.27, "HSE06": -0.27}}], "other_atoms_within_4_Å": {"columns": "the atom (and its neighbours), its distance from the defect in Å, its initial-state shift in r²SCAN, and the change in that from the perfect film, in eV", "rows": ["Zn 61 (4 O and 1 H, was 5 O) 1.92 0.24 0.66", "In 33 (6 O, was 7 O) 2.25 0.03 0.40", "In 19 (5 O, was 6 O) 2.41 0.09 0.46", "O 108 (In3Ga) 2.63 0.02 0.65", "O 133 (In3) 2.81 -0.29 0.31", "O 167 (InGaZn2) 2.83 0.34 0.18", "O 113 (InGaZn2) 2.84 -0.22 0.06", "O 159 (InGaZn2) 2.85 0.31 0.27", "O 139 (InGa2) 2.86 0.24 0.06", "Ga 41 (4 O) 2.97 0.11 0.06", "O 157 (In2Zn2) 3.07 -0.38 0.08", "O 153 (In3Ga) 3.21 0.35 0.15", "O 132 (In3Ga) 3.24 0.00 0.10", "Zn 60 (4 O) 3.37 -0.17 0.09", "Ga 44 (4 O) 3.37 0.03 0.04", "O 165 (InGaZn) 3.64 -0.28 0.07", "O 73 (In2GaZn) 3.85 -0.12 0.05", "Ga 52 (5 O) 3.91 0.01 0.26", "In 22 (7 O) 3.93 0.31 0.17"]}, "initial-state_shifts_in_r²SCAN_of_the_cell's_98_O": {"mean_change_from_the_perfect_film_of_the_12_within_4_Å_eV": 0.24, "greatest_eV": {"here": 1.1, "at_the_same_sites_in_the_perfect_film": 1.08}, "number_over_+0.8_eV": {"here": 3, "at_the_same_sites_in_the_perfect_film": 3}}, "rough_addition_to_the_shifts_beside_the_defect_if_it_were_alone,_with_no_background_or_free_carriers,_as_a_point_charge_in_the_film's_calculated_static_permittivity_eV": 0.19, "mean_seconds_for_one_hole_on_16_vCPUs,_with_the_last_two_starting_from_r²SCAN's_orbitals": {"the start in PBEsol": 230, "r²SCAN": 394, "LAK": 536, "HSE06": 3288}, "run_times": ["r²SCAN ground state, with core levels and field gradients, in VASP, 2 runs (171 atoms): 481 to 1,074 s each on 16 vCPUs (AMD EPYC, Intel Xeon).", "single points with a core hole in r²SCAN, then LAK, then HSE06, in VASP, 2 runs (171 atoms): 4,269 to 4,630 s each on 16 vCPUs (AMD EPYC).", "LAK ground state, with core levels and field gradients, in VASP (171 atoms): 918 s on 16 vCPUs (AMD EPYC).", "HSE06 ground state, with core levels and field gradients, in VASP (171 atoms): 2,428 s on 16 vCPUs (AMD EPYC)."]}